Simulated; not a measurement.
{"formula": "Ag2CdSnSe3S", "space_group": "Cm", "property": "lattice thermal conductivity", "of": {"temperature_K": 600}, "method": {"name": "the phonons' Boltzmann equation by relaxation times, with three-phonon and isotope scattering, and wave-like tunnelling between branches, on forces from r²SCAN+rVV10", "program": "The DFT code and phono3py 4.13, with our own scripts for the force constants", "known_error": "In our tests near 300 K, some in PBEsol, crystals that were too anharmonic for this method or had imaginary modes came out at 0.3 to 4 times the measured value."}, "notes": ["Se and S are ordered here on sites with like surroundings, over which a real sample may mix them at random. The conductivity is the ordered model's. Scattering by disorder is left out, so the disordered alloy's may be several times lower, above all where it mixes unlike masses.", "An element's sites are numbered in the order in which the structure lists them.", "Wavevectors q are in the reciprocal axes of the conventional cell.", "The values leave out spin–orbit coupling.", "The remaining notes are on the crystal's structure and ground state.", "r²SCAN+rVV10 puts Cu's and Ag's filled d levels too high, so such a compound's gap is typically 0.6 to 1.1 eV too narrow, and can close."], "caution": "Some of these results are doubtful; see the notes after them.", "values": {"conductivity_W_per_m_K": null}, "structure": {"cell": {"a": 8.29, "b": 8.4, "c": 7.368, "beta": 123.9}, "sites": [["Ag", "4b", 0, 0.2329, 0], ["Cd", "2a", 0.4971, 0, 0.4806], ["Sn", "2a", 1.0028, 0, 0.4867], ["Se", "2a", 0.6324, 0, 0.2278], ["Se", "4b", 0.1202, 0.2434, 0.7351], ["S", "2a", 0.1245, 0, 0.253]], "relaxed_in": "r²SCAN+rVV10", "starting_structure": "a calculated one from the Open Quantum Materials Database"}, "ground_state": {"method": "r²SCAN+rVV10", "program": "dft", "energy_above_hull_meV_per_atom": 18, "magnetic_order": "none"}, "notes_on_the_results": {"notes": ["The conductivity isn't settled, since the fitted force constants give imaginary phonons, among them one of 4i cm⁻¹ at q = (0, 0, 1/2) (in the Brillouin zone of Cm), with 74% of its kinetic energy on Ag and 23% on Se (15% on Se2), which may be the fit's error or a real instability.", "With the imaginary modes simply left out, phono3py gives 0.33 W/(m K) at 600 K, as a mean over directions, with principal values from 0.27 to 0.37. That is by relaxation times and tunnelling, and without four-phonon scattering. It may be far off, and counts as no value. In our test in DFT, five real crystals with modes of up to 110i cm⁻¹ came out at 0.3 to 1.9 times their measured conductivities.", "Its harmonic spectrum, by frozen waves, leaves it unsettled whether any mode is imaginary. The lowest came out at 6i cm⁻¹ at q = (0, 0, 1/2)."]}, "run_times": {"this_property": ["Drawing of randomly displaced supercells: 1 s on 4 vCPUs (AMD EPYC).", "r²SCAN+rVV10 single point, 134 runs: from 44 s (24 atoms, 36 k-points) to 9.1 min (40 atoms, 24 k-points) on 4 vCPUs, summing to 4.3 h.", "r²SCAN+rVV10 single point, 13 runs: from 3 s (32 atoms, 24 k-points) to 5 s (40 atoms, 60 k-points) on one H100 GPU, summing to 50 s.", "r²SCAN+rVV10 single point, 35 runs: from 16 s (24 atoms, 36 k-points) to 1.7 min (40 atoms, 30 k-points) on 16 vCPUs, summing to 21 min.", "phono3py, harmonic phonons, after a fit of force constants to given forces (8 atoms, 1,458 q-points): 94 s on 16 vCPUs (AMD EPYC).", "phono3py, phonon Boltzmann transport by relaxation times with three-phonon scattering, after a fit of force constants to given forces (8 atoms, 1,458 q-points): 5.2 min on 16 vCPUs (AMD EPYC).", "Together these used 25 vCPU-hours and 50 s of an H100."]}}